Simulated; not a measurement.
{"formula": "Ra3ThS7", "space_group": "Imm2", "property": "spin–orbit splittings at the band edges", "method": {"name": "r²SCAN with spin–orbit coupling", "program": "dft", "known_error": "In our tests on 11 semiconductors with no atom heavier than tellurium, r²SCAN's split-off energies were typically 5% under the measured ones (in Carrier and Wei, arXiv:cond-mat/0403409), while its gaps are usually too narrow, and its spin splittings have had only one test against measurement (Sakano et al., arXiv:1205.3005)."}, "notes": ["The bands, and so the gap, were made self-consistent with spin–orbit coupling, with no atom moved.", "Coordinates of k are in the reciprocal axes of the conventional cell.", "The remaining notes are on the crystal's structure and ground state.", "Nearly all the compounds of Ra from which the hull is built are copies of like elements' compounds, so a missing competing phase is likelier than usual.", "The gap in r²SCAN+rVV10 is typically 20 to 30% too narrow, by our tests."], "values": {"r²SCAN_gap_without_the_coupling_eV": 2.13, "r²SCAN_gap_with_the_coupling_eV": 2.1, "valence_top_at": "near k = (0, 0.98, 0)", "conduction_bottom_at": "zone-boundary point k = (0.5, 0.5, 0)", "valence_spin_splitting_meV": 1, "valence_spin_splitting_coefficient_α_eV_Å": "under 0.05", "conduction_spin_splitting_meV": 0, "conduction_spin_splitting_coefficient_α_eV_Å": "under 0.05"}, "structure": {"cell": {"a": 5.674, "b": 12.329, "c": 9.359}, "sites": [["Ra", "2a", 0, 0, 0], ["Ra", "4d", 0, 0.2583, 0.2984], ["Th", "2b", 0, 0.5, 0.9158], ["S", "2a", 0, 0, 0.3581], ["S", "4c", 0.315, 0, 0.703], ["S", "4d", 0, 0.2723, 0.955], ["S", "4d", 0, 0.4146, 0.6227]], "relaxed_in": "r²SCAN+rVV10", "starting_structure": "a guess, made by putting other elements into another crystal's structure, with its cell estimated from like compounds, by learned potentials and a fit to DFT's volumes"}, "ground_state": {"method": "r²SCAN+rVV10", "program": "dft", "energy_above_hull_meV_per_atom": 10, "magnetic_order": "none"}, "notes_on_the_results": {"notes": ["Without the coupling, neither edge is a threefold level that lies clear of the other bands, so no split-off energy is given.", "Spins at the valence edge: the band's two branches lie within 1 meV of each other. Near the zone-boundary point k = (0, 1, 0) they have no splitting that is linear in k, or one with a coefficient under 0.05 eV Å. The fit gives about 0.044, which is too small to be resolved here.", "Spins at the conduction edge: the band's two branches lie within 1 meV of each other. Near the zone-boundary point k = (0.5, 0.5, 0) they have no splitting that is linear in k, or one with a coefficient under 0.05 eV Å. The fit gives about 0.012, which is too small to be resolved here."]}, "run_times": {"this_property": ["r²SCAN single point, 2 runs (11 atoms): 22 s (32 k-points) and 26 s (135 k-points) on 4 vCPUs.", "r²SCAN single point with band energies, 2 runs (11 atoms, 32 k-points): 37 s (bands at 25 k-points) and 68 s (bands at 57 k-points) on 4 vCPUs (Intel Xeon).", "r²SCAN+SOC single point with band energies (11 atoms, 32 k-points, with a search for the band edges over many further k-points): 2.5 min on 16 vCPUs (AMD EPYC).", "Together these used 50 vCPU-minutes."]}}